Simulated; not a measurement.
{"formula": "AgBiP2Se6", "space_group": "R-3", "property": "point defect", "of": {"defect": "interstitial H"}, "method": {"name": "HSE06 supercell at one k-point, with the atoms held where r²SCAN+rVV10 left them after a search in PBEsol, and corrected for its size", "program": "VASP 6.6.1, with our DFT code for the band gap and the permittivities, our DFT code for the step to the valence-band top, and pydefect 0.10.1 for the correction", "known_error": "Hydrogen's levels were 0.09 eV from measured ones on average in eight semiconductors. Any check of this hybrid's levels against measurement, here or in the notes, used r²SCAN's step from the supercell's highest filled level to the valence-band top. None was repeated with the hybrid's own step, which is used here. That step is calculated in our DFT code, and is taken to be the same in VASP."}, "notes": ["Charges from +3 to −1 were calculated, in a supercell of 60 atoms whose images lie 11.5 Å apart. There, at one mean-value k-point, away from Γ, VASP relaxed 22 defect structures with PBEsol, and then, with r²SCAN+rVV10, the best at each charge that the defect held. A relaxation stops, often at its first step in the second functional, once it is predicted to gain under 4 meV more in the first or 8 meV in the second, and that gain is counted. One that runs out of steps may have up to 50 meV left. The size correction (after Kumagai and Oba) uses a static permittivity taken as 8 to 25 by axis. In our DFT code's perturbation theory with r²SCAN a polar vibration is too near zero in frequency to fix the permittivity, and that vibration is taken as real and very soft.", "Only its likeliest places were calculated, so a lower one may have been missed. Only the nearest neighbours are listed, so longer bonds may be left out.", "The remaining notes are on the crystal's structure and ground state.", "r²SCAN+rVV10 puts Cu's and Ag's filled d levels too high, so such a compound's gap is typically 0.6 to 1.1 eV too narrow, and can close.", "With spin–orbit coupling a gap in r²SCAN+rVV10 is usually too narrow, so it needn't be nearer the real one than the gap without."], "caution": "The crystal's structure or ground state is in some doubt; see the notes after the results.", "structure": {"cell": {"a": 6.665, "c": 40.044}, "sites": [["Ag", "6c", 0, 0, 0.0932], ["Bi", "6c", 0, 0, 0.4125], ["P", "6c", 0, 0, 0.2223], ["P", "6c", 0, 0, 0.2789], ["Se", "18f", 0.0009, 0.3746, 0.6274], ["Se", "18f", 0.0113, 0.6475, 0.8716]], "relaxed_in": "r²SCAN+rVV10", "starting_structure": "a measured one from the Crystallography Open Database"}, "values": {"host_band_gap_eV": 2.04, "stable_charges": [1, -1], "transition_levels": [{"charges": "+1/-1", "above_valence_band_eV": 0.96, "below_conduction_band_eV": 1.09}]}, "ground_state": {"method": "r²SCAN+rVV10", "program": "our DFT code", "energy_above_hull_meV_per_atom": 0, "magnetic_order": "none"}, "notes_on_the_results": {"notes": ["VASP then ran HSE06 on four of the defect's structures and on the perfect cell, with the atoms held. Those are the states that were stable in r²SCAN or might become so, and the hybrid hasn't tested any other charge. The valence-band top is the perfect cell's highest level, moved by HSE06's own step from its k-point to the true top, and the gap of 2.0 eV is HSE06's by our DFT code. These values leave out spin–orbit coupling, which narrows the ground state's gap by 0.36 eV. The step from the perfect cell's highest filled level to the valence-band top is 0.12 eV, by two HSE06 runs in our DFT code on r²SCAN+rVV10's structures: the perfect supercell at its one k-point, and the crystal's own cell on a k-mesh. Having only one k-point shifts that level, usually downwards through the exact exchange, and counting the step from it cancels that error.", "As the Fermi level rises through the gap, the defect's charge goes from +1 to −1. (+1/−1) lies 0.96 eV above the valence-band top and 1.09 eV below the conduction-band bottom. It takes more than one electron at once (negative U), and there the charge 0 lies 0.59 eV higher.", "Counting from the valence-band top, the study from r²SCAN+rVV10's energies, in the same gap, has (+1/−1) at 0.89 eV.", "At a charge of +1, it has 1 Se at 1.61 Å. At a charge of −1, it has 1 P at 1.40 Å, and one P atom has moved 0.8 Å towards it.", "The remaining notes are on the crystal's structure and ground state.", "The ground state's band edges weren't searched for again with spin–orbit coupling, so its gap with that may be too wide."]}, "run_times": {"this_property": ["Our DFT code, r²SCAN single point (20 atoms, 25 k-points): 11 s on 4 vCPUs (AMD EPYC).", "Our DFT code, r²SCAN single point (20 atoms, 98 k-points): 10 s on 16 vCPUs (AMD EPYC).", "Our DFT code, r²SCAN single point with band energies, 3 runs (20 atoms, 25 k-points): from 8 s (bands at 19 k-points) to 10 s (bands at 41 k-points) on 16 vCPUs (AMD EPYC), summing to 27 s.", "Our DFT code, r²SCAN single point with band energies (20 atoms, 49 k-points, bands at 4 k-points): 20 s on 4 vCPUs (AMD EPYC).", "Our DFT code, HSE06 single point with band energies (20 atoms, 25 k-points, bands at 3 k-points): 3.7 min on 16 vCPUs (AMD EPYC).", "Our DFT code, r²SCAN DFPT Γ-point phonons, permittivity and Born charges with their ground state (20 atoms, 32 k-points, further k-points of its own for the field's response): 3.4 min on 16 vCPUs (AMD EPYC).", "pydefect, finite-size charge corrections, 38 runs: 2 to 4 s each on 4 vCPUs, summing to 79 s.", "Our DFT code, HSE06 single point of the perfect supercell for the step to the valence-band top (60 atoms, 1 k-point): 47 s on 16 vCPUs (Intel Xeon).", "Our DFT code, HSE06 single point with band edges for the step to the valence-band top (20 atoms, 50 k-points): 85 s on 16 vCPUs (Intel Xeon).", "Its runs, timed or not, include those on the perfect crystal, and the semilocal search for the defect's structures."]}}